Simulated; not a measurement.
{"formula": "Mg3AgAu2", "space_group": "P-3m1", "property": "relaxed structure and formation energy", "method": {"name": "r²SCAN", "program": "dft", "known_error": "On alloys and other crystals with few anions or none in our tests, it missed measured formation enthalpies by 0.05 eV per atom and volumes by 1.5% on average. Its competing phases and elements may have used any of our builds. Put on one zero, their energies agreed within 0.13 meV per atom in nine of ten, but about one magnetic run in fifty ended in another state."}, "notes": ["A learned potential took the relaxation's first steps, and DFT finished it. No distortion of lower symmetry was looked for, except any that an order of spins or orbitals brings, so the crystal may be unstable against one.", "The values with spin–orbit coupling rest on a further run, with no atom moved. All the others leave it out.", "The hull is built from a list of measured and predicted phases of these elements, in the same method. Most of those were relaxed by a learned potential and then loosely by DFT, which in a few left the potential's cell as it was.", "In our tests the cohesive energies of 22 transition metals missed by 0.4 eV per atom on average, and a compound carries its elements' errors in proportion.", "The states at the Fermi level are averaged over about 0.1 eV.", "A label such as Mg1 counts that element's sites, in the structure's order.", "The formation energy is relative to hcp Mg, fcc Ag and fcc Au.", "Our list of phases has no other structure of this formula, so none was compared."], "values": {"formation_energy_eV_per_atom": -0.493, "energy_above_hull_meV_per_atom": 0, "cohesive_energy_eV_per_atom": 2.97, "band_gap_eV": 0.0, "states_at_fermi_level_per_eV_per_atom": 0.26, "unenhanced_sommerfeld_coefficient_mJ_per_K2_per_mol_of_atoms": 0.62, "density_g_per_cm3": 9.02, "volume_Å3_per_atom": 17.63, "magnetic_order": "none", "formation_energy_with_spin_orbit_eV_per_atom": -0.501, "band_gap_with_spin_orbit_eV": 0.0, "states_at_fermi_level_with_spin_orbit_per_eV_per_atom": 0.26, "dimensions_of_bonding": 3, "is_polar": false, "nearest_neighbours_Å": {"Mg–Au": 2.78, "Mg–Ag": 2.84}, "neighbours": {"Mg1": "5 Au (1 at 2.80, 3 at 2.81 and 1 at 2.86 Å), 3 Ag at 2.84 Å and 6 Mg (3 at 3.29 and 3 at 3.31 Å)", "Mg2": "7 Au (3 at 2.83, 1 at 2.87 and 3 at 2.89 Å), 1 Ag at 2.85 Å and 6 Mg (3 at 3.22 and 3 at 3.29 Å)", "Mg3": "4 Au (1 at 2.78 and 3 at 2.83 Å), 4 Ag (1 at 2.84 and 3 at 2.86 Å) and 6 Mg (3 at 3.25 and 3 at 3.31 Å)", "Ag": "8 Mg (4 at 2.84, 1 at 2.85 and 3 at 2.86 Å) and 6 Au (3 at 3.21 and 3 at 3.30 Å)", "Au1": "8 Mg (2 at 2.80 and 6 at 2.83 Å) and 6 Au at 3.33 Å", "Au2": "8 Mg (6 at 2.83 and 2 at 2.86 Å) and 6 Ag at 3.30 Å", "Au3": "8 Mg at 2.78 to 2.89 Å, 3 Ag at 3.21 Å and 3 Au at 3.33 Å"}, "lowest_mixture_of_other_formulas": [{"formula": "Mg2AgAu", "space_group": "Fm-3m", "share_of_atoms": 0.667, "formation_energy_eV_per_atom": -0.433, "structure_is_from": "the Materials Project"}, {"formula": "MgAu", "space_group": "Pm-3m", "share_of_atoms": 0.333, "formation_energy_eV_per_atom": -0.61, "structure_is_from": "the Materials Project"}], "energy_above_that_mixture_meV_per_atom": -1}, "structure": {"cell": {"a": 4.642, "c": 11.333}, "sites": [["Mg", "2c", 0, 0, 0.2473], ["Mg", "2d", "1/3", "2/3", 0.0789], ["Mg", "2d", "1/3", "2/3", 0.5807], ["Ag", "2d", "1/3", "2/3", 0.3305], ["Au", "1a", 0, 0, 0], ["Au", "1b", 0, 0, 0.5], ["Au", "2d", "1/3", "2/3", 0.8258]], "relaxed_in": "r²SCAN", "before_relaxation": {"source": "a calculated one from the Alexandria database", "space_group": "P-3m1", "cell": {"a": 4.683, "c": 11.474}, "sites": [["Mg", "2c", 0, 0, 0.2471], ["Mg", "2d", "1/3", "2/3", 0.0783], ["Mg", "2d", "1/3", "2/3", 0.5806], ["Ag", "2d", "1/3", "2/3", 0.329], ["Au", "1a", 0, 0, 0], ["Au", "1b", 0, 0, 0.5], ["Au", "2d", "1/3", "2/3", 0.8241]]}}, "notes_on_the_results": {"notes": ["The relaxed crystal is itself among the listed phases, one from Alexandria.", "No lower state came from starting with parallel spins."]}, "run_times": {"relaxation_and_ground_state": ["The learned potential PET-MAD, first guess at the structure, which DFT may not use (12 atoms): 18 s on 4 vCPUs (AMD EPYC).", "r²SCAN single point, 5 runs (12 atoms): from 13 s (50 k-points, spin-polarised) to 25 s (540 k-points) on 4 vCPUs, summing to 98 s.", "r²SCAN relaxation (12 atoms, 243 k-points, 4 steps): 6 s on 16 vCPUs (AMD EPYC).", "r²SCAN single point with band energies (12 atoms, 243 k-points, bands at 139 k-points): 10 s on 16 vCPUs (AMD EPYC).", "r²SCAN single point with density of states (12 atoms, 144 k-points, 1,152-point k-mesh for the density of states): 10 s on 16 vCPUs (AMD EPYC).", "r²SCAN+SOC single point with density of states (12 atoms, 144 k-points, 1,152-point k-mesh for the density of states): 23 s on 16 vCPUs (AMD EPYC).", "Together these used 21 vCPU-minutes."]}}